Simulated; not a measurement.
{"formula": "Ag2AsPSe4", "space_group": "P1", "property": "electric field gradients and quadrupole couplings", "method": {"name": "r²SCAN+rVV10", "program": "dft", "known_error": "In our tests on 74 crystals, 83 quadrupole couplings of various elements lay typically 10% from the measured ones, and within 25% four times in five, though small ones can be far off."}, "notes": ["The gradients are for atoms at rest. Vzz is the tensor's principal value of largest size. A coupling is the size of eQVzz/h, for the isotope's tabulated quadrupole moment Q (Stone, IAEA, INDC(NDS)-0833, 2021). A site's number counts its element's sites in the structure's order.", "The remaining notes are on the crystal's structure and ground state.", "r²SCAN+rVV10 puts Cu's and Ag's filled d levels too high, so such a compound's gap is typically 0.6 to 1.1 eV too narrow, and can close."], "structure": {"cell": {"a": 5.795, "b": 5.79, "c": 6.183, "alpha": 90.95, "beta": 91.35, "gamma": 99.41}, "sites": [["Ag", "1a", 0, 0, 0], ["Ag", "1a", -0.0169, 1.0108, 0.4965], ["As", "1a", 0.3582, 0.618, 0.8109], ["P", "1a", 0.5884, 0.3524, 0.3123], ["Se", "1a", 0.2408, 0.4038, 0.1378], ["Se", "1a", 0.3958, 0.2453, 0.6279], ["Se", "1a", 0.6195, 0.9776, 0.2375], ["Se", "1a", 0.9596, 0.6384, 0.7433]], "relaxed_in": "r²SCAN+rVV10", "starting_structure": "a calculated one from the Alexandria database"}, "values": {"sites": {"Ag1": {"Vzz_1e21_V_per_m2": 14.9, "asymmetry": 0.42}, "Ag2": {"Vzz_1e21_V_per_m2": 15.1, "asymmetry": 0.34}, "As": {"Vzz_1e21_V_per_m2": -15.2, "asymmetry": 0.25, "Vzz_axis": "at 42° to its shortest bond (to Se)", "isotope": "75As", "quadrupole_coupling_size_MHz": 115, "highest_NQR_line_MHz": 57.9}, "P": {"Vzz_1e21_V_per_m2": -8.89, "asymmetry": 0.18}, "Se1": {"Vzz_1e21_V_per_m2": -36.7, "asymmetry": 0.43}, "Se2": {"Vzz_1e21_V_per_m2": -35.6, "asymmetry": 0.5}, "Se3": {"Vzz_1e21_V_per_m2": 33.0, "asymmetry": 0.42}, "Se4": {"Vzz_1e21_V_per_m2": 32.0, "asymmetry": 0.44}}}, "ground_state": {"method": "r²SCAN+rVV10", "program": "dft", "energy_above_hull_meV_per_atom": 87, "magnetic_order": "none"}, "notes_on_the_results": {"notes": ["By Löwdin's projections, As's p orbital along the axis of Vzz holds 1.11 electrons, and the two across it 0.88 each on average. These counts move charge from anions to cations, so they compare only between sites with like neighbours, and to about 0.03 electron. In our tests such counts followed large changes of a gradient, but not always those of about 10%."]}, "run_times": {"this_property": ["r²SCAN+rVV10 single point with electric field gradients (8 atoms, 200 k-points): 17 s on 16 vCPUs (AMD EPYC).", "r²SCAN+rVV10 single point (8 atoms, 200 k-points): 29 s on 16 vCPUs (AMD EPYC).", "Together these used 12 vCPU-minutes."]}}